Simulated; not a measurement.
{"formula": "Co(CH4N2S)2(SCN)2", "space_group": "P-1", "property": "electronic permittivity and Born charges", "method": {"name": "HSE06 perturbation theory, with the ions held, on the structure from r²SCAN+rVV10, in its magnetic order", "program": "dft", "known_error": "In our tests of HSE06 on 15 magnetic insulators, beside four in which it gave no value or didn't finish, the electronic permittivity was typically 6% from the measured one, and no crystal's mean error was much over 10%, except in two compounds of Eu, whose values were 20 and 51% too high, but no tested crystal was molecular or hydrogen-bonded or was made of layers or chains."}, "notes": ["The indices and the reflectance, at normal incidence, hold well below the gap and above the vibrations, and the polarisability is by Clausius and Mossotti's relation. A single permittivity is a mean over directions, and the single index and the reflectance follow from the mean electronic permittivity. The principal indices are listed lowest first, and the birefringence is their spread.", "Tensors have x along a and y in the plane of a and b, and a Born tensor is that of the atom at its site's listed position, with a row for each direction of the field. An element's sites are numbered in the structure's order.", "The structure's stability wasn't tested in HSE06.", "The remaining notes are on the crystal's structure and ground state.", "Without a U, the gap in r²SCAN+rVV10 of a compound with moments on an open d shell can be several times too narrow.", "r²SCAN+rVV10 can choose the wrong magnetic order, or give one to a crystal that really has none."], "caution": "Some of these results are doubtful; see the notes after them.", "structure": {"cell": {"a": 3.785, "b": 7.47, "c": 10.063, "alpha": 92.1, "beta": 98.39, "gamma": 105.64}, "sites": [["Co", "1a", 0, 0, 0], ["C", "2i", 0.0587, 0.1799, 0.2902], ["C", "2i", 0.4744, 0.7036, 0.1946], ["N", "2i", 0.0954, 0.099, 0.1926], ["N", "2i", 0.4174, 0.4496, 0.7901], ["N", "2i", 0.4386, 0.8031, 0.3003], ["H", "2i", 0.3649, 0.4969, 0.6981], ["H", "2i", 0.3603, 0.9213, 0.2857], ["H", "2i", 0.4026, 0.5298, 0.8717], ["H", "2i", 0.5185, 0.7724, 0.3957], ["S", "2i", 0.0092, 0.2908, 0.424], ["S", "2i", 0.383, 0.7713, 0.0328]], "relaxed_in": "r²SCAN+rVV10", "starting_structure": "a measured one from the Crystallography Open Database"}, "values": {"electronic_permittivity": 3.53, "refractive_index": 1.88, "principal_refractive_indices": [1.695, 1.842, 2.08], "birefringence": 0.384, "reflectance_below_the_gap": 0.093, "electronic_polarisability_Å3_per_formula_unit": 29.5, "electronic_permittivity_tensor": [[3.2, -0.4, -0.34], [-0.4, 3.39, 0.29], [-0.34, 0.29, 4.01]], "born_charges_e": [{"site": "Co", "mean": 2.2, "tensor": [[2.43, -0.15, -0.27], [-0.01, 2.13, 0.26], [-0.34, -0.19, 2.04]]}, {"site": "C1", "mean": 1.21, "tensor": [[0.52, -0.51, -1.1], [-0.62, 0.65, 1.37], [-1.36, 1.37, 2.45]]}, {"site": "C2", "mean": 1.63, "tensor": [[0.7, -0.94, -0.33], [-1.08, 1.86, -0.35], [-0.33, 0.24, 2.33]]}, {"site": "N1", "mean": -1.53, "tensor": [[-1.06, 0.49, 0.66], [0.54, -1.14, -0.9], [0.91, -0.9, -2.41]]}, {"site": "N2", "mean": -1.26, "tensor": [[-1.05, 0.67, -0.13], [0.81, -1.87, 0.33], [0.09, -0.09, -0.86]]}, {"site": "N3", "mean": -1.25, "tensor": [[-0.95, 0.34, 0.42], [0.37, -0.98, -0.38], [0.33, -0.31, -1.83]]}, {"site": "H1", "mean": 0.49, "tensor": [[0.56, -0.03, 0.18], [-0.02, 0.52, -0.33], [0.05, -0.04, 0.39]]}, {"site": "H2", "mean": 0.48, "tensor": [[0.65, -0.28, 0.14], [-0.25, 0.69, -0.13], [-0.09, 0.1, 0.1]]}, {"site": "H3", "mean": 0.55, "tensor": [[0.44, -0.11, -0.24], [-0.19, 0.7, 0.56], [-0.18, 0.28, 0.5]]}, {"site": "H4", "mean": 0.55, "tensor": [[0.48, 0.11, 0.08], [0.08, 0.23, -0.07], [0.23, -0.25, 0.92]]}, {"site": "S1", "mean": -1.0, "tensor": [[-0.65, 0.27, 0.4], [0.31, -0.69, -0.54], [0.45, -0.53, -1.65]]}, {"site": "S2", "mean": -0.95, "tensor": [[-0.85, 0.07, 0.06], [0.05, -1.04, 0.32], [0.06, 0.23, -0.95]]}]}, "ground_state": {"method": "r²SCAN+rVV10", "program": "dft", "energy_above_hull_meV_per_atom": 109, "magnetic_order": "antiferromagnetic"}, "notes_on_the_results": {"notes": ["Where the gap without exact exchange is narrow or closed, as it is here, HSE06's electronic permittivity can be far off."]}, "run_times": {"this_property": ["HSE06 single point (46 atoms, 18 k-points, spin-polarised): 61 s on 16 vCPUs (AMD EPYC).", "HSE06 DFPT permittivity and Born charges with their ground state (46 atoms, 18 k-points, further k-points of its own for the field's response, spin-polarised): 17 min on 32 vCPUs (AMD EPYC).", "Together these used 9.1 vCPU-hours."]}}